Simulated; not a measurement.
{"material": "amorphous SiO₂/largely crystalline HfO₂ with an oxide layer of 50% Ba and 50% Mg, at 10.9×10¹⁴ cations/cm²", "family": "thinner and thicker dipole layers between amorphous silica and largely crystalline hafnia", "design": {"dopant": "Ba", "codopant": "Mg", "share": 50, "cations": 12}, "added_cations_1e14_per_cm2": {"Ba": 5.44, "Mg": 5.44}, "method": "Learned potentials made this structure. NEP89 quenched the two films, and PET-MAD relaxed them, and then, with every mass set to 25 u, melted the middle of the stack at 5000 K, held it at 3200 K for 4.5 ps, cooled it to 1400 K in 9 ps and then to 100 K, and relaxed it. r²SCAN at 500 eV (PAW, Γ point, dipole correction) then relaxed it for up to 12 steps, towards 0.12 eV/Å. Atoms tagged 0 stayed where the potentials put them, and those tagged 2 moved as one body. The undoped stacks' and crystalline oxides' values were calculated beforehand in the DFT code, with the same PAW files. A threshold shift is the vacuum step of a blank, which is the same stack with a layer of HfO₂, less this stack's. The blank's layer has as many cations as this one. What HSE06 adds to the blank is taken from a blank with eight. No cell was tested for whether bonds still join the silica to the hafnia.", "check_against_measurements": "At this dose the method failed its check. With La, Al and Y, mean shifts from the blank were 0.37 V off, where predicting no shift gives 0.29, though the three came out in the measured order. From the stack with no layer, which wasn't the check's zero, they were 0.20 V off. The measured values were interpolated or scaled from other doses, and the other elements and quantities are unchecked at this one. No measured shift was compared for Ba. Measured with Mg alone, in other stacks: −0.2 V (Ritzenthaler et al., ICICDT 2015) and −0.5 V (Sato et al., VLSI Symposium 2008), both at unknown doses.", "limits": "There is no silicon channel, gate metal or fixed charge, and the layer was put at the interface by hand. The potentials have no explicit long-range electrostatics. PET-MAD's energies favour large dipoles more than r²SCAN's do, so it probably exaggerates differences between layers. The slab's free faces can set its gap. The melt's height is fixed by an assumed volume for each oxide, which the added thickness mostly repeats.", "note": "This is one small glass. Its step scatters from glass to glass by 0.6 to 1.2 V, depending on the layer, so only the mean of many is a prediction. A state's shares are as the DFT code divides it among the atoms, and another division would give other shares.", "zero_of_the_shifts": "The blank only adds HfO₂ to HfO₂, which should shift nothing, yet its vacuum step lies 0.41 ± 0.05 V from that of the stack with no layer, for an unknown cause. So the zero of these shifts is unsure by about that much, and those from the blank were mostly more negative than the measured ones.", "threshold_shift_of_all_cells_V": {"mean": -1.386, "standard_error": 0.094, "cells": 127, "mean_from_the_stack_with_no_layer": -0.976}, "r2SCAN": {"vacuum_step_hafnia_less_silica_eV": -1.831, "slab_gap_eV": 3.846, "highest_filled_state_shares": {"O": 0.95, "Si": 0.0, "Hf": 0.02, "Ba": 0.02, "Mg": 0.01}, "lowest_empty_state_shares": {"O": 0.39, "Si": 0.0, "Hf": 0.6, "Ba": 0.0, "Mg": 0.0}, "threshold_shift_V": -0.024, "largest_force_left_eV_per_angstrom": 0.117, "dopants": {"Ba": {"effective_coordination_number": 5.55, "oxygen_bond_angstrom": 2.686, "share_of_its_oxygens_on_Si": 0.67, "share_of_its_oxygens_on_Hf": 0.37}, "Mg": {"effective_coordination_number": 4.23, "oxygen_bond_angstrom": 2.008, "share_of_its_oxygens_on_Si": 0.5, "share_of_its_oxygens_on_Hf": 0.54}}, "Si_O_Si_bridges": 39, "oxygens_on_one_Si": 18, "O_O_bonds": 0}, "structure_from_the_learned_potentials": {"cell_angstrom": [10.5, 10.5, 30.0], "elements": "O O Si O O Si O Si Si O O O Si O O O O O O O O O O Si O O O O O Si Si O Si Si O O O O Si O O O O Si Si O Si Si Si O O Si Si O Si O O O Si O O O Si O Si O O Si O O O Si O O Hf O O O Hf O Hf O O O O O O Hf O O Hf O O O O O Hf O Hf O Hf O Hf O Hf Hf O Hf Hf Hf O Hf O O Hf O O Hf O Hf O Hf O O O O O O O O Hf Hf O Hf O O O O Hf O Hf O O O O Ba O Ba O O O Mg Mg Mg O O O O Mg O O Ba Ba Ba Mg Mg Ba O", "tags": "101110010000011110111100011001100101111000100010100000101101001000011010121221211211122112111121122211222212222121212122112212211112111222211212111111111111111111111111", "positions_angstrom": [[0.717, 6.527, 13.112], [4.267, 9.809, 8.728], [2.942, 1.117, 11.98], [0.028, 0.193, 14.739], [1.389, 1.195, 12.568], [1.011, 0.326, 6.68], [6.202, 9.382, 6.807], [8.101, 0.326, 11.875], [4.406, 6.244, 7.149], [1.91, 1.123, 5.579], [3.037, 5.492, 7.54], [6.726, 3.792, 5.12], [10.164, 8.204, 6.568], [1.053, 6.416, 10.004], [9.498, 1.057, 12.422], [3.846, 10.49, 12.645], [8.841, 3.674, 11.218], [7.624, 4.59, 7.538], [2.294, 8.911, 10.311], [7.464, 10.113, 13.141], [3.493, 2.589, 12.551], [2.837, 0.959, 10.332], [8.337, 10.475, 7.798], [10.288, 6.881, 9.109], [7.386, 8.302, 8.846], [2.003, 4.045, 9.311], [8.457, 9.769, 10.703], [5.408, 3.419, 7.401], [9.9, 5.67, 8.103], [8.302, 5.692, 17.221], [1.043, 4.967, 13.229], [10.489, 1.35, 7.386], [3.357, 1.663, 6.106], [2.038, 5.153, 10.5], [8.288, 2.269, 6.466], [10.43, 3.96, 13.824], [1.229, 4.32, 11.694], [5.015, 3.969, 14.225], [7.948, 8.246, 10.373], [9.252, 4.658, 5.616], [2.946, 2.609, 7.387], [0.332, 9.541, 5.954], [7.025, 4.763, 16.865], [2.288, 4.052, 7.715], [7.985, 3.82, 6.147], [8.599, 2.178, 9.102], [7.819, 2.846, 10.374], [4.647, 9.438, 7.186], [2.739, 10.109, 9.349], [0.233, 6.815, 5.933], [1.908, 10.267, 7.905], [6.268, 4.406, 8.391], [8.918, 1.454, 7.704], [4.84, 5.424, 5.783], [2.952, 2.081, 16.787], [10.433, 8.205, 8.182], [8.218, 6.068, 18.865], [6.545, 3.732, 9.818], [7.622, 9.087, 7.461], [9.308, 7.306, 10.328], [4.16, 0.255, 6.333], [5.475, 5.844, 8.358], [0.243, 0.163, 13.156], [4.175, 7.852, 6.939], [10.364, 5.351, 6.571], [8.543, 8.26, 6.408], [1.026, 4.237, 6.714], [3.54, 3.442, 13.971], [3.25, 5.919, 11.133], [4.233, 2.712, 5.189], [7.209, 1.575, 11.281], [5.255, 3.833, 5.805], [8.081, 4.394, 20.915], [6.669, 0.743, 24.82], [6.992, 2.59, 20.677], [6.672, 4.243, 24.83], [1.418, 0.741, 24.821], [6.251, 9.999, 18.868], [2.714, 9.484, 24.452], [8.408, 6.923, 16.205], [6.948, 6.102, 20.662], [9.439, 2.491, 23.061], [5.548, 0.731, 21.141], [2.781, 7.612, 20.937], [3.38, 3.458, 17.604], [9.111, 7.743, 24.873], [6.717, 5.99, 22.869], [7.226, 10.367, 17.096], [0.312, 6.017, 19.238], [6.714, 9.493, 22.863], [1.621, 5.966, 20.751], [3.154, 2.005, 19.908], [3.977, 7.901, 14.611], [5.547, 7.821, 21.072], [6.718, 2.5, 22.867], [0.245, 4.276, 21.215], [1.466, 2.566, 20.788], [1.466, 5.987, 22.869], [2.716, 2.487, 24.454], [6.67, 7.744, 24.822], [7.011, 9.631, 20.805], [5.52, 4.1, 21.188], [7.966, 9.49, 24.447], [4.186, 9.486, 23.061], [0.052, 0.741, 23.347], [7.966, 2.489, 24.451], [9.197, 0.034, 17.395], [7.966, 5.99, 24.454], [2.715, 5.985, 24.456], [0.051, 7.74, 23.348], [3.859, 7.737, 24.879], [4.2, 7.513, 19.475], [3.864, 4.236, 24.881], [8.033, 7.921, 20.611], [5.3, 7.738, 23.351], [0.311, 7.694, 21.283], [4.188, 5.988, 23.068], [1.54, 9.309, 20.722], [1.418, 7.737, 24.824], [0.055, 4.24, 23.351], [5.588, 2.565, 19.097], [4.476, 0.697, 19.277], [9.111, 0.738, 24.872], [9.438, 9.491, 23.055], [9.64, 4.72, 17.288], [3.859, 0.732, 24.874], [1.468, 2.497, 22.867], [1.928, 8.842, 16.496], [0.19, 2.582, 19.26], [8.183, 0.721, 20.629], [3.874, 9.056, 16.114], [5.305, 4.24, 23.355], [7.043, 1.639, 16.377], [4.132, 4.124, 19.5], [4.378, 7.756, 17.49], [4.191, 2.49, 23.067], [1.464, 9.488, 22.865], [9.114, 4.238, 24.874], [5.3, 0.738, 23.349], [2.753, 4.242, 20.943], [9.553, 4.276, 19.423], [1.422, 4.24, 24.829], [0.666, 0.698, 21.17], [9.439, 5.99, 23.065], [3.207, 2.333, 15.167], [8.857, 7.808, 13.681], [3.345, 9.592, 19.61], [5.73, 1.22, 13.998], [2.441, 4.668, 14.078], [5.468, 5.826, 19.331], [8.13, 2.841, 18.955], [9.777, 0.706, 19.328], [9.688, 7.641, 19.621], [6.744, 3.055, 17.596], [0.25, 9.189, 12.572], [2.978, 5.902, 19.07], [7.028, 7.657, 11.516], [0.231, 9.337, 19.254], [10.318, 2.895, 12.087], [1.459, 1.516, 16.951], [3.994, 0.818, 17.227], [5.611, 6.141, 15.294], [1.557, 6.276, 16.797], [9.739, 2.509, 15.866], [1.151, 7.837, 11.532], [0.593, 10.221, 16.624], [4.508, 8.064, 11.783], [5.986, 9.547, 15.837]]}, "structure_after_r2SCAN": {"cell_angstrom": [10.5, 10.5, 30.0], "elements": "O O Si O O Si O Si Si O O O Si O O O O O O O O O O Si O O O O O Si Si O Si Si O O O O Si O O O O Si Si O Si Si Si O O Si Si O Si O O O Si O O O Si O Si O O Si O O O Si O O Hf O O O Hf O Hf O O O O O O Hf O O Hf O O O O O Hf O Hf O Hf O Hf O Hf Hf O Hf Hf Hf O Hf O O Hf O O Hf O Hf O Hf O O O O O O O O Hf Hf O Hf O O O O Hf O Hf O O O O Ba O Ba O O O Mg Mg Mg O O O O Mg O O Ba Ba Ba Mg Mg Ba O", "tags": "101110010000011110111100011001100101111000100010100000101101001000011010121221211211122112111121122211222212222121212122112212211112111222211212111111111111111111111111", "positions_angstrom": [[0.778, 6.59, 13.089], [4.267, 9.809, 8.728], [2.99, 1.226, 11.834], [0.018, 0.179, 14.512], [1.474, 1.314, 12.484], [1.011, 0.326, 6.68], [6.202, 9.382, 6.807], [8.201, 0.374, 11.767], [4.406, 6.244, 7.149], [1.91, 1.123, 5.579], [3.037, 5.492, 7.54], [6.726, 3.792, 5.12], [10.164, 8.204, 6.568], [1.093, 6.457, 9.956], [9.619, 1.125, 12.168], [3.898, 10.598, 12.495], [8.791, 3.743, 11.218], [7.624, 4.59, 7.538], [2.336, 8.929, 10.262], [7.65, 10.223, 13.096], [3.555, 2.729, 12.264], [2.82, 1.017, 10.209], [8.337, 10.475, 7.798], [10.288, 6.881, 9.109], [7.386, 8.302, 8.846], [2.014, 4.043, 9.302], [8.496, 9.777, 10.624], [5.408, 3.419, 7.401], [9.9, 5.67, 8.103], [8.346, 5.734, 16.771], [1.07, 5.023, 13.139], [10.489, 1.35, 7.386], [3.357, 1.663, 6.106], [2.084, 5.199, 10.434], [8.288, 2.269, 6.466], [10.48, 4.002, 13.725], [1.229, 4.407, 11.607], [5.07, 4.007, 14.016], [7.979, 8.251, 10.358], [9.252, 4.658, 5.616], [2.946, 2.609, 7.387], [0.332, 9.541, 5.954], [7.092, 4.828, 16.305], [2.288, 4.052, 7.715], [7.985, 3.82, 6.147], [8.599, 2.178, 9.102], [7.818, 2.881, 10.349], [4.647, 9.438, 7.186], [2.74, 10.134, 9.312], [0.233, 6.815, 5.933], [1.908, 10.267, 7.905], [6.268, 4.406, 8.391], [8.918, 1.454, 7.704], [4.84, 5.424, 5.783], [2.97, 2.038, 16.397], [10.433, 8.205, 8.182], [8.226, 6.041, 18.418], [6.524, 3.738, 9.817], [7.622, 9.087, 7.461], [9.299, 7.271, 10.321], [4.16, 0.255, 6.333], [5.475, 5.844, 8.358], [0.331, 0.229, 12.954], [4.175, 7.852, 6.939], [10.364, 5.351, 6.571], [8.543, 8.26, 6.408], [1.026, 4.237, 6.714], [3.594, 3.518, 13.721], [3.304, 5.961, 11.051], [4.233, 2.712, 5.189], [7.227, 1.584, 11.222], [5.255, 3.833, 5.805], [8.123, 4.406, 20.46], [6.723, 0.759, 24.305], [7.032, 2.615, 20.163], [6.726, 4.258, 24.315], [1.471, 0.757, 24.306], [6.261, 9.959, 18.392], [2.767, 9.499, 23.937], [8.468, 7.074, 15.913], [6.992, 6.12, 20.162], [9.493, 2.507, 22.546], [5.592, 0.74, 20.647], [2.836, 7.622, 20.436], [3.386, 3.42, 17.201], [9.164, 7.759, 24.358], [6.771, 6.005, 22.353], [7.233, 10.323, 16.636], [0.346, 6.049, 18.749], [6.768, 9.508, 22.348], [1.665, 5.987, 20.239], [3.176, 1.956, 19.468], [3.964, 7.88, 14.119], [5.609, 7.834, 20.572], [6.772, 2.515, 22.351], [0.285, 4.295, 20.711], [1.488, 2.57, 20.271], [1.519, 6.003, 22.353], [2.77, 2.502, 23.939], [6.723, 7.76, 24.307], [7.059, 9.64, 20.301], [5.56, 4.114, 20.69], [8.019, 9.505, 23.932], [4.239, 9.501, 22.546], [0.105, 0.756, 22.832], [8.02, 2.505, 23.936], [9.178, -0.002, 17.03], [8.02, 6.006, 23.938], [2.768, 6.0, 23.941], [0.105, 7.756, 22.832], [3.913, 7.753, 24.364], [4.252, 7.525, 18.961], [3.918, 4.251, 24.365], [8.097, 7.955, 20.083], [5.354, 7.753, 22.836], [0.362, 7.739, 20.76], [4.242, 6.003, 22.553], [1.616, 9.327, 20.21], [1.471, 7.752, 24.308], [0.108, 4.256, 22.836], [5.609, 2.575, 18.608], [4.525, 0.702, 18.798], [9.164, 0.753, 24.357], [9.491, 9.507, 22.54], [9.689, 4.785, 16.825], [3.912, 0.748, 24.359], [1.522, 2.512, 22.352], [1.973, 8.818, 16.015], [0.188, 2.597, 18.76], [8.211, 0.749, 20.128], [3.896, 9.065, 15.603], [5.359, 4.255, 22.84], [7.048, 1.615, 15.989], [4.169, 4.142, 19.026], [4.396, 7.76, 16.984], [4.244, 2.505, 22.552], [1.518, 9.504, 22.35], [9.167, 4.254, 24.359], [5.353, 0.753, 22.834], [2.773, 4.242, 20.436], [9.578, 4.312, 18.952], [1.475, 4.255, 24.314], [0.673, 0.7, 20.659], [9.492, 6.006, 22.549], [3.209, 2.327, 14.795], [8.999, 7.986, 13.561], [3.4, 9.597, 19.129], [5.808, 1.365, 13.682], [2.507, 4.734, 13.915], [5.513, 5.833, 18.841], [8.128, 2.926, 18.436], [9.824, 0.692, 18.892], [9.755, 7.692, 19.078], [6.714, 3.132, 17.08], [0.373, 9.277, 12.334], [3.029, 5.915, 18.583], [7.078, 7.712, 11.542], [0.369, 9.354, 18.681], [10.352, 2.988, 11.962], [1.504, 1.45, 16.623], [4.05, 0.791, 16.76], [5.841, 6.302, 14.622], [1.678, 6.276, 16.298], [9.731, 2.454, 15.659], [1.301, 7.836, 11.513], [0.634, 10.145, 16.38], [4.576, 8.172, 11.498], [6.011, 9.486, 15.374]]}, "run_times": ["melt and quench of 2 cells with the learned potential PET-MAD, 64 runs (168 atoms): 2,081 to 5,093 s each on 4 vCPUs (AMD EPYC, Intel Xeon).", "r²SCAN relaxation, 127 runs (168 atoms): 87 to 958 s each on 16 vCPUs (AMD EPYC, Intel Xeon).", "HSE06 single point, 4 runs (168 atoms): 447 to 773 s each on 16 vCPUs (AMD EPYC, Intel Xeon)."]}